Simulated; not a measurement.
{"formula": "In7SnBi5", "space_group": "Cm", "property": "Mössbauer parameters", "of": {"nucleus": "119Sn"}, "method": {"name": "r²SCAN+rVV10", "program": "dft", "known_error": "In our tests its isomer shifts missed 27 measured ones by 0.12 mm/s on average, and its splittings were typically a quarter off, and too large for tin(II)."}, "notes": ["The parameters are for atoms at rest. Velocities are for the γ ray of 23.87 keV. The splitting has the sign of eQVzz, for the excited level's tabulated quadrupole moment Q of −132 mb (Stone, IAEA, INDC(NDS)-0833, 2021).", "The isomer shift is against CaSnO₃ or SnO₂, from the density at the nucleus by a straight line that is fitted to the measured shifts of 27 sites. How well it ranks similar crystals hasn't been tested.", "Spin–orbit coupling is left out, which can move the gradients at and beside In, Sn and Bi. In our tests it moved some heavy elements' by next to nothing, and Bi's in Bi₂Se₃ by over half."], "caution": "The crystal's structure or ground state is in some doubt; see the notes after the results.", "values": {"sites": {"Sn": {"isomer_shift_mm_per_s": 2.74, "quadrupole_splitting_mm_per_s": 0.13, "Vzz_1e21_V_per_m2": -1.48, "asymmetry": 0.51, "Vzz_axis": "towards a neighbouring Bi"}}}, "structure": {"cell": {"a": 13.604, "b": 12.208, "c": 4.67, "beta": 96.76}, "sites": [["In", "2a", 0, 0, 0], ["In", "2a", 0.13, 0, 0.5405], ["In", "2a", 0.4145, 0, 0.8277], ["In", "4b", 0.1743, 0.2317, 0.7591], ["In", "4b", 0.2924, 0.1244, 0.2554], ["Sn", "2a", 0.7912, 0, 0.1758], ["Bi", "2a", 0.6176, 0, 0.5822], ["Bi", "4b", 0.0273, 0.2978, 0.2099], ["Bi", "4b", 0.3776, 0.3244, 0.6013]], "relaxed_in": "r²SCAN+rVV10", "starting_structure": "a calculated one from the Alexandria database"}, "ground_state": {"method": "r²SCAN+rVV10", "program": "dft", "energy_above_hull_meV_per_atom": 91, "magnetic_order": "none"}, "notes_on_the_results": {"notes": ["At Sn, a coarser mesh of k-points changes the quadrupole splitting by 0.02 mm/s.", "By Löwdin's projections, Sn's valence shell holds 1.66 s and 2.37 p electrons, of which the p orbital along the axis of Vzz holds 0.80 electrons, and the two across it 0.78 each on average. These counts move charge from anions to cations, so they compare only between sites with like neighbours, and to about 0.03 electron. In our tests an imbalance of under 0.2 electron followed the gradient poorly. In a few test crystals an s electron was worth about +3.6 mm/s of shift, and a p electron −0.4.", "The remaining notes are on the crystal's structure and ground state.", "The crystal's relaxation moved far from the starting structure."]}, "run_times": {"this_property": ["r²SCAN+rVV10 single point with electric field gradients, 2 runs (13 atoms): 39 s (528 k-points) and 44 s (216 k-points) on 16 vCPUs.", "r²SCAN+rVV10 single point (13 atoms, 252 k-points): 39 s on 16 vCPUs (AMD EPYC).", "Together these used 33 vCPU-minutes."]}}